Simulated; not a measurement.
{"property": "adsorption energy", "adsorbate": "AlMe2(OiPr)", "adsorbate_name": "isopropoxodimethylaluminium", "adsorbate_formula": "C5H13AlO", "surface": "bare RuAl(110)", "series": ["Adsorption of compounds of Al on bare RuAl(110), changing the ligands", "Adsorption of AlMe2(OiPr) on bare silicides and aluminides, changing the compound"], "definition": "The energy of the slab with one adsorbate, less those of the relaxed clean slab and the free adsorbate, so that a negative one means binding. It has no zero-point, thermal or spin–orbit term.", "method": "Plane-wave PAW DFT, with a dipole correction and Gaussian smearing of 0.2 eV, extrapolated to none. r²SCAN+rVV10 relaxed the slabs at a cutoff of 570 eV with a shifted 2×2 mesh, and their energies are single points with a Γ-centred 3×3 mesh. rev-vdW-DF2 and vdW-DF2 each relaxed the lowest structure and its references again, with no search of its own (so a looser form may be lower in it) and with the slab scaled to its own lattice, at 510 eV (570 for vdW-DF2). The free adsorbate is in a box, at Γ with 0.01 eV of smearing, relaxed from a conformer that the learned potential OrbMol chose. The DFT code's cutoffs are the middle of a smooth edge, and its single points have its search for lower electronic states. The slab's runs have no spin, though r²SCAN+rVV10 would lower the clean one's free energy at this smearing by 0.04 eV by making it magnetic, which is probably an artefact.", "slab": "The slab was cut from the bulk crystal, with 4 atomic layers. The lowest 2 are held at the bulk's places. Its cell has 32 Ru and 32 Al, and one adsorbate on one side, which is 1.00 per nm².", "search": "The learned potential PET-MAD with D3 and another learned potential proposed poses from 240 starts and 48 further moves. DFT took a few steps in 12 trials, and went on to relax 4. The search was for the whole molecule, and didn't look for its reactions, whose products may lie much lower. Starts were put in contact, so a barrier may lie between the gas and a structure here.", "known_errors": "Against 16 measured energies of NH₃ and small organic molecules on Cu, Ag, Au and Pt, r²SCAN+rVV10 failed our check. It missed them by 0.22 eV on average (31% of their mean), always binding too strongly, and changes between like cases by 0.22 eV (42%). The other methods' errors in the energies were 11% in rev-vdW-DF2, 34% in vdW-DF2 and 55% in RPBE (4 cases). None of those adsorbates had Al. Against the RPA on its own structures, on Cu, Ru, Mo and TiN, r²SCAN+rVV10 bound molecules more strongly by 0.42 eV on average (44%, in 38 cases), and atoms and radicals by 0.45 eV (12%, in 17). rev-vdW-DF2 did so by 21% and 13%. In 70 random cases, two searches that were at least as thorough as this one differed by over 0.05 eV in five (by up to 1.2 eV, or about 50%), and in a sixth only one of them found a minimum with the molecule whole. So a lower structure is missed in a few per cent or more. In 25 cases, 1.3 to 2 times the area moved the energy by 0.02 eV on average (1%), and 0.19 at most. On ten metallic faces two more held layers moved CO's and O's energies by 0.06 eV on average (2%), and by 0.13 at most.", "notes": ["The energies count from a single molecule, but its vapour can be largely dimers or larger clusters, from which it would bind less strongly."], "adsorption_energy_eV": {"r²SCAN+rVV10": -2.82, "rev-vdW-DF2": null, "vdW-DF2": -1.42}, "why_null": {"rev-vdW-DF2": "It didn't keep this form in that functional. It is split into C4H10AlO (bonded to the surface's Al and Ru) and CH3 (bonded to the surface's Ru). Within the adsorbate 1 Al–C bond opened."}, "agreement": "The 2 functionals agree on the sign. They span 1.40 eV, or 50% of r²SCAN+rVV10's value.", "lower_product_from_another_start": {"about": "So in r²SCAN+rVV10 the whole adsorbate is at best metastable. The barrier to this wasn't calculated and may be high, and other products may lie lower.", "binding": "It is split into C4H10AlO (bonded to the surface's Al and Ru) and CH3 (bonded to the surface's Ru). Within the adsorbate 1 Al–C bond opened.", "energy_from_the_same_zero_eV": {"r²SCAN+rVV10": -3.01, "rev-vdW-DF2": -2.69, "vdW-DF2": -1.39}}, "log10_of_the_desorption_rate_per_s": {"about": "Only an estimate, which takes the binding energy for the barrier. Its prefactor of 1e16 per second is assumed, and could be off by two or three powers of ten. Each 0.1 eV of error in the energy is about another, and r²SCAN+rVV10 mostly binds too strongly, so the true rate is probably higher, and may lie outside the range. A reaction may come first.", "150 °C": {"r²SCAN+rVV10": -18, "range_over_the_functionals": [-18, -1]}, "300 °C": {"r²SCAN+rVV10": -9, "range_over_the_functionals": [-9, 4]}}, "in_r²SCAN+rVV10": {"geometry": {"about": "A bond here is a distance within 0.4 Å of the sum of two covalent radii, or 0.3 Å with H.", "binding": "Its Al is bonded to 2 Ru of the surface; its O is bonded to 1 Al of the surface; 1 of its C is bonded to 1 Ru of the surface.", "bonds_to_the_surface": {"adsorbate Al (which had bonds to 2 C and 1 O) to surface Ru": {"ang": [2.49, 2.61], "bond_index_ICOBI": [0.31, 0.34]}, "adsorbate O (which had bonds to 1 C and 1 Al) to surface Al": {"ang": [1.93], "bond_index_ICOBI": [0.4]}, "adsorbate C (which had bonds to 1 Al and 3 H) to surface Ru": {"ang": [2.29], "bond_index_ICOBI": [0.41]}}, "height_of_its_lowest_O_over_the_outermost_Al_and_Ru_ang": 2.06, "its_most_changed_bonds_free_and_adsorbed_ang": {"Al–C": [[1.949, 2.2], [1.94, 1.96]], "Al–O": [[1.698, 1.838]], "C–H": [[1.092, 1.12], [1.092, 1.118], [1.094, 1.107], [1.102, 1.099]]}, "largest_move_in_the_slab_but_for_H_ang": {"Ru": 0.18}, "shortest_distance_to_its_periodic_images_ang": 3.84}, "parts_of_the_energy_eV": {"straining_the_slab": 0.22, "straining_the_adsorbate": 2.36, "between_its_periodic_images_without_the_slab": -0.02, "joining_the_two_in_those_shapes": -5.38}, "rVV10's_term_within_the_whole_eV": -0.72, "bader_charges_e": {"net_on_the_adsorbate's_atoms": 0.08, "at_its_closest_bonds_before_and_after": {"adsorbate Al (which had bonds to 2 C and 1 O)": [2.4, 2.27], "adsorbate O (which had bonds to 1 C and 1 Al)": [-1.43, -1.49], "surface Al": [1.72, 2.04], "adsorbate C (which had bonds to 1 Al and 3 H)": [-0.75, -0.51]}}, "dipole_of_the_free_adsorbate_debye": 0.88, "work_function_clean_and_covered_eV": [4.82, 3.93], "d_band_centre_of_the_clean_site_from_the_fermi_level_eV": {"Ru": -0.92}, "other_relaxed_structures": [{"binding": "Its Al is bonded to 2 Ru of the surface; its O is bonded to 1 Al of the surface; 1 of its C is bonded to 1 Ru of the surface.", "closest_bonds": ["adsorbate Al (which had bonds to 2 C and 1 O) to surface Ru, 2.50 Å", "adsorbate Al (which had bonds to 2 C and 1 O) to surface Ru, 2.62 Å"], "energy_from_the_same_zero_eV": -2.72}, {"binding": "Its Al is bonded to 2 Ru of the surface; its O is bonded to 1 Al of the surface.", "closest_bonds": ["adsorbate Al (which had bonds to 2 C and 1 O) to surface Ru, 2.54 Å", "adsorbate Al (which had bonds to 2 C and 1 O) to surface Ru, 2.54 Å"], "energy_from_the_same_zero_eV": -2.68}], "structure": {"about": "In Å, from the slab's nearest atom, with z along the outward normal.", "cell_ang": [[11.907, 0.0, 0.0], [-5.954, 8.42, 0.0], [0.0, 0.0, 30.0]], "adsorbate": ["Al 0.01 -1.95 1.92", "C 0.77 -2.76 3.54", "H 0.34 -2.36 4.46", "H 1.85 -2.61 3.58", "H 0.59 -3.84 3.54", "C -2.16 -2.21 2.22", "H -2.13 -3.20 2.69", "H -3.21 -1.94 2.11", "H -1.82 -1.49 2.98", "C -1.22 1.66 2.85", "C 0.07 0.87 2.96", "C 1.31 1.75 2.89", "O 0.13 -0.12 1.92", "H -1.32 2.38 3.67", "H -2.09 1.01 2.84", "H -1.21 2.28 1.92", "H 0.08 0.33 3.91", "H 2.22 1.15 2.94", "H 1.31 2.34 1.94", "H 1.32 2.49 3.69"], "nearest_atoms_of_the_slab": ["Al 0.00 0.00 0.00", "Ru -1.48 2.13 -0.13", "Ru 1.48 2.15 -0.14", "Ru -1.56 -2.17 0.01", "Ru 1.55 -2.15 -0.17", "Ru -4.47 -2.11 -0.17", "Al -2.98 0.01 -0.19", "Al 0.00 -4.21 -0.16", "Al -0.02 4.25 -0.17", "Al -2.98 -4.25 -0.19", "Al -2.98 4.16 -0.15", "Al 2.99 0.03 -0.17", "Ru 4.49 2.09 -0.17", "Ru -4.50 2.08 -0.16"]}}, "as_the_other_functionals_relaxed_it": {"vdW-DF2": {"lattice_longer_by_percent": 2.7, "bond_from_its_Al_to_Ru_ang": 2.6}}, "orbital_levels_from_the_vacuum_eV": {"about": "An empty level within 1.2 eV of the vacuum is left out.", "r²SCAN+rVV10": {"free_adsorbate": {"highest_filled": -6.43}}}, "runs_below": "They are those on the slab with its adsorbate, and any that ran out of memory. The references' had like inputs, and are left out with their warnings. The first steps were stopped after six on purpose, which the DFT code can call a failure.", "run_times": ["run in the DFT code that needed more memory: 39 s on 8 vCPUs (AMD EPYC).", "relaxations with a learned potential, and not DFT (84 atoms): 38 s on one shared H100.", "search for poses with the learned potential PET-MAD-S 1.6.0 and D3 (84 atoms): 1,410 s on 16 vCPUs (AMD EPYC).", "r²SCAN+rVV10 first steps from several poses in the DFT code, 4 runs (84 atoms): 255 to 731 s each on 8 vCPUs (AMD EPYC, Intel Xeon).", "r²SCAN+rVV10 relaxation, 2 runs (84 atoms): 114 to 148 s each on 8 vCPUs (AMD EPYC).", "r²SCAN+rVV10 single point, 4 runs (84 atoms): 310 to 611 s each on 8 vCPUs (AMD EPYC).", "rev-vdW-DF2 relaxation, 2 runs (84 atoms): 148 to 496 s each on 8 vCPUs (AMD EPYC, Intel Xeon).", "rev-vdW-DF2 single point, 2 runs (84 atoms): 76 to 89 s each on 8 vCPUs (AMD EPYC, Intel Xeon).", "vdW-DF2 relaxation, 2 runs (84 atoms): 199 to 703 s each on 8 vCPUs (AMD EPYC, Intel Xeon).", "vdW-DF2 single point, 2 runs (84 atoms): 89 to 120 s each on 8 vCPUs (AMD EPYC, Intel Xeon)."]}